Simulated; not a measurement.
{"formula": "InGeO3", "space_group": "P-31m", "property": "quasiparticle band gap", "method": {"name": "G₀W₀ from r²SCAN, without phonons or spin–orbit coupling, but for the values that name the coupling", "program": "dft", "known_error": "In our tests on 25 oxides such as SnO₂, CaO and LaAlO₃, G₀W₀ from r²SCAN missed 12 measured band gaps by 0.4 eV on average, either way, and lay 0.3 above 13 edges of absorption."}, "notes": ["For the gap with spin–orbit coupling, each band edge is moved as the coupling moves it in r²SCAN.", "Excitons absorb light below this gap: by some tens of meV in a covalent semiconductor, by up to several tenths of an eV in an oxide, and by 1 to 4 eV where molecular ions or separate groups, such as NO₂⁻ or VO₄³⁻, hold them.", "The DFT code gives the quasiparticle levels, and our own scripts extrapolate them in plane waves and k-points and interpolate them onto a denser mesh of k-points.", "Coordinates of k are in the reciprocal axes of the conventional cell."], "structure": {"cell": {"a": 5.316, "c": 5.959}, "sites": [["In", "2c", "1/3", "2/3", 0], ["Ge", "2e", 0, 0, 0.2967], ["O", "6k", 0.317, 0, 0.1973]], "relaxed_in": "r²SCAN", "starting_structure": "a calculated one from the Alexandria database"}, "values": {"band_gap_eV": 3.52, "gap_type": "indirect", "valence_top_at": "near k = (0.65, −0.31, 0.31)", "conduction_bottom_at": "A", "least_direct_gap_eV": 3.76, "least_direct_gap_at": "A", "numerical_error_eV": 0.15, "quasiparticle_weight_at_valence_top": 0.78, "quasiparticle_weight_at_conduction_bottom": 0.82, "gap_between_the_same_states_in_r²SCAN_eV": 1.92, "gap_between_the_same_states_with_bare_exchange_eV": 9.5, "band_gap_with_spin_orbit_eV": 3.52, "least_direct_gap_with_spin_orbit_eV": 3.76}, "ground_state": {"method": "r²SCAN", "program": "dft", "energy_above_hull_meV_per_atom": 82, "band_gap_eV": 1.92, "magnetic_order": "none"}, "notes_on_the_results": {"notes": ["On 48 k-points, with the screening and the empty bands cut off at 100 eV, G₀W₀'s gap is an unconverged 3.19 eV. Extrapolating the mesh, from 24 and 48 points, changes that by +0.07 eV. Extrapolating the basis, by runs with harder PAW files and cutoffs of up to 260 eV on a coarser mesh, and by a remainder that is fitted to higher cutoffs in small cells, changes it by +0.26 eV. An edge lies between the mesh's points, where the correction is interpolated. The numerical error is about ±0.15 eV, mostly from carrying the basis's effect from the coarser mesh to the edge states.", "Spin–orbit coupling changes r²SCAN's gap by under 0.02 eV."]}, "run_times": {"this_property": ["G₀W₀@r²SCAN quasiparticle energies with their ground state, 6 runs (10 atoms): from 7 s (3 k-points, 376 bands, 100 eV screening cutoff) to 31 s (3 k-points, 1,441 bands, 260 eV screening cutoff) on 4 vCPUs, summing to 92 s.", "r²SCAN single point with band energies, 2 runs (10 atoms, 81 k-points): 6 s (bands at 2 k-points) and 7 s (bands at 9 k-points) on 4 vCPUs.", "r²SCAN+SOC single point with band energies (10 atoms, 81 k-points, with a search for the band edges over many further k-points): 8 s on 16 vCPUs (AMD EPYC).", "Together these used 9.1 vCPU-minutes."]}}